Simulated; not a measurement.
{"formula": "Sc3Fe4Ge2Si2", "space_group": "Immm", "property": "plasma frequency and Fermi velocity", "method": {"name": "r²SCAN", "program": "The DFT code and BoltzTraP2 26.3.1", "known_error": "In our tests on 28 metals, its plasma frequencies missed the measured ones by 13% in the median and were mostly too high, most of all in the magnets Fe and FeSn, at 1.7 and 2.6 times the measured."}, "notes": ["BoltzTraP2 interpolated the bands from 1386 irreducible k-points. The sums over the Fermi surface are at 300 K, without spin–orbit coupling, averaged over magnetic domains. The plasma frequency is Drude's, unscreened. All electrons are taken to have one mean free path λ, which isn't calculated. Correlations that make electrons heavier are left out.", "These are the figures of the magnetic order that is given, and can change much with that order.", "The remaining notes are on the crystal's structure and ground state.", "r²SCAN puts the magnetic metals Cr, Fe and Co too low in energy beside many of their compounds, so one that has been made can seem unstable, most of all where that element is among its competing phases.", "r²SCAN can give a metal moments that are too large, or that the real one lacks, and can choose the wrong order."], "caution": "The crystal's structure or ground state is in some doubt; see the notes after the results.", "structure": {"cell": {"a": 3.96, "b": 6.625, "c": 12.831}, "sites": [["Sc", "2a", 0, 0, 0], ["Sc", "4j", 0.5, 0, 0.3749], ["Fe", "8l", 0, 0.3176, 0.3193], ["Ge", "4h", 0, 0.1977, 0.5], ["Si", "4i", 0, 0, 0.2245]], "relaxed_in": "r²SCAN", "starting_structure": "a calculated one from the Open Quantum Materials Database"}, "values": {"plasma_frequency_eV": 1.93, "rms_fermi_velocity_1e5_m_per_s": 1.86, "resistivity_times_mean_free_path_1e-16_ohm_m2": 26.7, "lowest_plasma_frequency_eV": 1.71, "highest_plasma_frequency_eV": 2.3, "resistivity_times_mean_free_path_along_best_axis_1e-16_ohm_m2": 19.4, "resistivity_times_mean_free_path_along_worst_axis_1e-16_ohm_m2": 34.9}, "ground_state": {"method": "r²SCAN", "program": "dft", "energy_above_hull_meV_per_atom": 23, "magnetic_order": "antiferromagnetic"}, "notes_on_the_results": {"notes": ["The plasma frequency is 2.30 eV along a, 1.71 along b and 1.71 along c, with a root mean square of 1.93. On their own k-mesh, these sums have 0.63 states per eV and atom at the Fermi level.", "The resistivity times λ is 19.4 × 10⁻¹⁶ Ω m² along a, 31.0 along b and 34.9 along c, with a harmonic mean of 26.7.", "The remaining notes are on the crystal's structure and ground state.", "In its magnetic order, a distortion shifts atoms by up to 0.02 Å, which is averaged out in the structure that is given."]}, "run_times": {"this_property": ["r²SCAN single point with band energies, 11 runs (22 atoms, 256 k-points, spin-polarised): from 64 s (bands at 67 k-points) to 2.9 min (bands at 346 k-points) on 16 vCPUs (AMD EPYC), summing to 23 min.", "BoltzTraP2, band interpolation and Boltzmann transport, 4 runs (22 atoms, 16 bands): from 5 s (67 irreducible k-points) to 10 s (1,386 irreducible k-points) on 4 vCPUs (AMD EPYC), summing to 26 s.", "Together these used 6.3 vCPU-hours."]}}